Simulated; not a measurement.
{"material": "amorphous Hf₀.₇Si₀.₃O₁.₇₁N₀.₁₉ on 4H-SiC", "family": "amorphous insulators on GaN and silicon carbide", "design": {"channel": "4H-SiC", "host": "Hf", "guest": "Si", "share": 0.3, "nitrogen": 0.1}, "what": "one cell of amorphous Hf₀.₇Si₀.₃O₁.₇₁N₀.₁₉", "formula": "Hf25N6O63Si11", "method": "Quenched from the melt with the learned potential PET-MAD, which also gave the vibrations, and relaxed with its cell in r²SCAN (our DFT code). The gap with vibrations is from one snapshot, so its difference from the gap at rest is noisy. A gap is at Γ. It passes over one filled level for every 20 anions, and up to as many empty ones that are spread over fewer than ten atoms. The optical permittivity is from r²SCAN in VASP.", "check_against_measurements": {"summary": "Barriers for holes were compared with 18 photoemission values from three groups, mostly of simple oxides on GaN. A change of insulator within one group's values was 0.63 eV off, against 1.03 eV for predicting no change, but among the metal oxides alone it was hardly better than predicting no change. Barriers for electrons failed the same check (1.6 eV off, no better than no change), and oxynitrides, the interface's own dipole and the other properties are unchecked.", "properties": {"barrier for holes": {"bar": "missed, with an error in a change of 0.63 eV, where 0.5 was allowed and predicting no change gives 1.03", "least_change_taken_as_resolved": "0.65 eV"}}, "failed": {"barrier for electrons": "an error in a change of 1.63 eV, against a bar of 0.50 and 1.60 for predicting no change"}}, "known_limit": "Against 12 measured cases on GaN and SiC, ten of this method's conduction edges were within about 0.8 eV, as often high as low. MgO's was about 3 eV too low, and that of an oxide of Al and Ti 1.5 eV too high. So a change in the barrier for electrons between insulators was no better than predicting none.", "caveats": ["By our own rule, a cell is partly crystallised if its cations' strongest Bragg peak is over half a perfect crystal's. Glassy ones have 0.15 to 0.4 of it, and some lie between.", "The hybrid's gaps of these glasses can miss those of real films by about 2 eV either way. Silica's is 9.9 eV against a measured 8.9 (Afanas'ev and Stesmans, 2000), and MgO's barriers on GaN are 2.3 eV for holes and 0.1 for electrons, against a measured 1.2 and 2.8 (Supardan and colleagues, 2019)."], "quench_ps": 14.1, "partly_crystallised": false, "density_g_cm3": 6.865, "optical_permittivity_zz": 3.569, "gap_ev": {"r2scan": 4.278, "hse06": 5.275, "dielectric_dependent_pbe0": 6.305, "dielectric_dependent_pbe0_with_vibrations": 5.866}, "cations": {"Hf": {"anions_around": 5.88, "median_bond_angstrom": 2.098}, "Si": {"anions_around": 4.0, "median_bond_angstrom": 1.651}}, "largest_force_left_ev_angstrom": 0.048, "structure_from_learned_potential": {"lattice_angstrom": [[11.283, 0.0, 0.0], [0.0, 11.283, 0.0], [0.0, 0.0, 11.283]], "sites_fractional": [["O", 0.1689, 0.5139, 0.7991], ["O", 0.0317, 0.3252, 0.8498], ["O", 0.7651, 0.5828, 0.0128], ["O", 0.707, 0.6535, 0.7689], ["O", 0.935, 0.5401, 0.7989], ["O", 0.8969, 0.7381, 0.6208], ["Hf", 0.3988, 0.1672, 0.696], ["Hf", 0.5934, 0.6737, 0.3545], ["Hf", 0.0979, 0.6187, 0.1376], ["Hf", 0.3137, 0.8767, 0.7074], ["Hf", 0.3121, 0.9676, 0.9848], ["Hf", 0.3064, 0.607, 0.533], ["Hf", 0.8473, 0.2903, 0.2878], ["N", 0.5419, 0.4985, 0.3531], ["O", 0.142, 0.9803, 0.1713], ["O", 0.7755, 0.3568, 0.7166], ["Hf", 0.8143, 0.8014, 0.768], ["N", 0.7623, 0.1074, 0.9975], ["O", 0.9424, 0.238, 0.1476], ["Si", 0.799, 0.9684, 0.0412], ["O", 0.3481, 0.8256, 0.0666], ["O", 0.2997, 0.3548, 0.9947], ["Si", 0.8449, 0.4775, 0.0733], ["Hf", 0.6841, 0.7346, 0.0904], ["O", 0.1199, 0.6255, 0.5653], ["O", 0.419, 0.5782, 0.6583], ["O", 0.7261, 0.9163, 0.683], ["O", 0.9491, 0.6854, 0.4157], ["O", 0.7713, 0.0412, 0.4378], ["Si", 0.6539, 0.1633, 0.0856], ["Si", 0.9111, 0.0644, 0.4718], ["Hf", 0.9314, 0.21, 0.9644], ["O", 0.3654, 0.9932, 0.2891], ["Si", 0.2389, 0.2302, 0.9721], ["O", 0.0304, 0.7767, 0.1163], ["O", 0.9417, 0.9879, 0.0691], ["N", 0.4083, 0.3241, 0.2896], ["O", 0.9355, 0.1677, 0.5756], ["Hf", 0.0671, 0.794, 0.5056], ["O", 0.4121, 0.7096, 0.4211], ["O", 0.154, 0.9766, 0.711], ["N", 0.1417, 0.9316, 0.9472], ["O", 0.7064, 0.6814, 0.4922], ["Hf", 0.4071, 0.6604, 0.0757], ["O", 0.8718, 0.5165, 0.5366], ["O", 0.7307, 0.9183, 0.1631], ["O", 0.5754, 0.8913, 0.4138], ["Hf", 0.5536, 0.3223, 0.4151], ["O", 0.4375, 0.2891, 0.5427], ["O", 0.5377, 0.1444, 0.3616], ["Hf", 0.0874, 0.1963, 0.7151], ["O", 0.232, 0.1974, 0.5984], ["O", 0.5518, 0.0971, 0.65], ["Si", 0.0647, 0.9075, 0.0743], ["O", 0.2319, 0.1917, 0.8324], ["O", 0.1691, 0.8326, 0.3696], ["O", 0.7345, 0.3061, 0.4412], ["N", 0.9894, 0.097, 0.8313], ["O", 0.9745, 0.853, 0.8078], ["O", 0.5285, 0.7328, 0.1892], ["Hf", 0.5768, 0.937, 0.5962], ["O", 0.2501, 0.7878, 0.5673], ["O", 0.3331, 0.5709, 0.2202], ["O", 0.3879, 0.5598, 0.8974], ["O", 0.4529, 0.2769, 0.8102], ["O", 0.0936, 0.5495, 0.2898], ["Hf", 0.2808, 0.2907, 0.448], ["Hf", 0.3356, 0.8717, 0.4118], ["Hf", 0.4053, 0.1466, 0.2264], ["Si", 0.0412, 0.4509, 0.7751], ["O", 0.968, 0.3504, 0.4067], ["O", 0.8041, 0.4339, 0.2019], ["Hf", 0.4744, 0.3841, 0.9478], ["Si", 0.8441, 0.6574, 0.5141], ["O", 0.1125, 0.2001, 0.0358], ["Hf", 0.5227, 0.6458, 0.7882], ["O", 0.5504, 0.0702, 0.138], ["Hf", 0.8593, 0.3384, 0.5679], ["O", 0.8273, 0.3724, 0.9701], ["O", 0.2181, 0.1927, 0.3035], ["O", 0.9819, 0.9489, 0.5084], ["Hf", 0.7647, 0.487, 0.8317], ["O", 0.3818, 0.969, 0.5616], ["O", 0.5492, 0.707, 0.9626], ["Hf", 0.0816, 0.1366, 0.2141], ["N", 0.2324, 0.4528, 0.4666], ["O", 0.4945, 0.8119, 0.7023], ["O", 0.3777, 0.0017, 0.8235], ["O", 0.4931, 0.4846, 0.1069], ["O", 0.5875, 0.4796, 0.8455], ["O", 0.581, 0.2736, 0.0364], ["Si", 0.4368, 0.4689, 0.2437], ["O", 0.2182, 0.6263, 0.0076], ["O", 0.9826, 0.5147, 0.0671], ["O", 0.2745, 0.7328, 0.8067], ["Hf", 0.0545, 0.5063, 0.4484], ["Si", 0.0603, 0.9644, 0.8231], ["Hf", 0.6514, 0.0155, 0.3094], ["O", 0.3246, 0.1353, 0.0538], ["O", 0.9582, 0.1216, 0.3446], ["O", 0.0371, 0.3782, 0.6451], ["O", 0.7741, 0.8499, 0.9586], ["O", 0.7175, 0.1818, 0.2197], ["O", 0.7338, 0.6779, 0.2448], ["Si", 0.2523, 0.6062, 0.8687]]}, "structure_after_r2scan": {"lattice_angstrom": [[11.34, 0.06, -0.024], [0.06, 11.257, 0.106], [-0.024, 0.106, 11.112]], "sites_fractional": [["O", 0.17, 0.5154, 0.8018], ["O", 0.0396, 0.3267, 0.8546], ["O", 0.777, 0.5936, 0.0154], ["O", 0.7111, 0.6544, 0.7664], ["O", 0.9365, 0.5416, 0.7963], ["O", 0.8933, 0.7387, 0.6073], ["Hf", 0.4019, 0.1718, 0.6988], ["Hf", 0.5893, 0.6752, 0.3543], ["Hf", 0.1261, 0.6256, 0.1708], ["Hf", 0.3037, 0.8817, 0.6912], ["Hf", 0.3097, 0.9787, 0.9707], ["Hf", 0.2967, 0.6079, 0.5363], ["Hf", 0.8489, 0.2958, 0.291], ["N", 0.5338, 0.5003, 0.3511], ["O", 0.1328, 0.977, 0.1884], ["O", 0.7872, 0.3451, 0.7398], ["Hf", 0.816, 0.8015, 0.7646], ["N", 0.7634, 0.1157, 0.0004], ["O", 0.9427, 0.2397, 0.1515], ["Si", 0.7991, 0.9735, 0.0381], ["O", 0.36, 0.8384, 0.0495], ["O", 0.3002, 0.3621, 0.9955], ["Si", 0.869, 0.4965, 0.081], ["Hf", 0.6849, 0.7396, 0.0894], ["O", 0.1138, 0.6206, 0.5705], ["O", 0.4181, 0.5787, 0.655], ["O", 0.7205, 0.9103, 0.6768], ["O", 0.9381, 0.6567, 0.4094], ["O", 0.7777, 0.0383, 0.4372], ["Si", 0.6554, 0.1722, 0.0876], ["Si", 0.9164, 0.0609, 0.4708], ["Hf", 0.9333, 0.2183, 0.9682], ["O", 0.3625, 0.9825, 0.2788], ["Si", 0.2409, 0.2374, 0.977], ["O", 0.0345, 0.7734, 0.1259], ["O", 0.9402, 0.9853, 0.0704], ["N", 0.4055, 0.3247, 0.2862], ["O", 0.9374, 0.156, 0.5814], ["Hf", 0.0515, 0.7752, 0.488], ["O", 0.4081, 0.7115, 0.4241], ["O", 0.151, 0.992, 0.7157], ["N", 0.1392, 0.9337, 0.9544], ["O", 0.6984, 0.6674, 0.497], ["Hf", 0.4084, 0.6685, 0.0664], ["O", 0.8622, 0.5054, 0.5539], ["O", 0.7309, 0.9203, 0.161], ["O", 0.5889, 0.8841, 0.4075], ["Hf", 0.5546, 0.3219, 0.4109], ["O", 0.4419, 0.2924, 0.5428], ["O", 0.5346, 0.1388, 0.3647], ["Hf", 0.0923, 0.193, 0.7192], ["O", 0.239, 0.1961, 0.6004], ["O", 0.5445, 0.0905, 0.6433], ["Si", 0.0631, 0.9049, 0.0838], ["O", 0.2359, 0.1912, 0.839], ["O", 0.165, 0.7602, 0.3402], ["O", 0.7318, 0.3055, 0.4486], ["N", 0.9879, 0.1014, 0.8368], ["O", 0.9759, 0.8561, 0.7997], ["O", 0.5254, 0.7346, 0.1864], ["Hf", 0.5693, 0.9311, 0.589], ["O", 0.2218, 0.8043, 0.5505], ["O", 0.3204, 0.575, 0.2172], ["O", 0.3862, 0.5712, 0.8917], ["O", 0.4565, 0.2782, 0.8146], ["O", 0.086, 0.5076, 0.2902], ["Hf", 0.2857, 0.2923, 0.4494], ["Hf", 0.3149, 0.8572, 0.3927], ["Hf", 0.4065, 0.1424, 0.2295], ["Si", 0.0439, 0.4521, 0.7765], ["O", 0.9623, 0.341, 0.4227], ["O", 0.8232, 0.4474, 0.2098], ["Hf", 0.4741, 0.3911, 0.9467], ["Si", 0.8357, 0.6427, 0.5159], ["O", 0.1167, 0.2052, 0.0426], ["Hf", 0.5268, 0.6469, 0.7817], ["O", 0.5544, 0.0767, 0.1384], ["Hf", 0.8539, 0.3261, 0.5802], ["O", 0.845, 0.3871, 0.9819], ["O", 0.2231, 0.1866, 0.3112], ["O", 0.9946, 0.943, 0.4896], ["Hf", 0.7701, 0.4884, 0.8398], ["O", 0.3803, 0.952, 0.5394], ["O", 0.5535, 0.7058, 0.9579], ["Hf", 0.0853, 0.1396, 0.2188], ["N", 0.2341, 0.4533, 0.4741], ["O", 0.4857, 0.8116, 0.6997], ["O", 0.3748, 0.0044, 0.8063], ["O", 0.4855, 0.4927, 0.106], ["O", 0.5913, 0.4812, 0.8441], ["O", 0.5841, 0.2853, 0.0379], ["Si", 0.4283, 0.472, 0.2428], ["O", 0.2203, 0.6406, 0.0089], ["O", 0.0024, 0.5385, 0.0749], ["O", 0.2591, 0.7367, 0.7898], ["Hf", 0.05, 0.492, 0.4572], ["Si", 0.0568, 0.9673, 0.8279], ["Hf", 0.6566, 0.0155, 0.3086], ["O", 0.3288, 0.1386, 0.0543], ["O", 0.9597, 0.127, 0.346], ["O", 0.0394, 0.3767, 0.6461], ["O", 0.7728, 0.8579, 0.9522], ["O", 0.7141, 0.1945, 0.2248], ["O", 0.7302, 0.681, 0.2473], ["Si", 0.2468, 0.6148, 0.8681]]}, "run_times": ["r²SCAN and HSE06 on the channel's crystal in our DFT code (8 atoms): 8 s on 16 vCPUs (Intel Xeon).", "melt, quench and vibrations of the glass with PET-MAD, 6 runs (105 atoms): 1,782 to 2,301 s each on 4 vCPUs (AMD EPYC).", "r²SCAN relaxation of the glass in our DFT code, 6 runs (105 atoms): 285 to 646 s each on 16 vCPUs (Intel Xeon).", "levels of the glass in our DFT code, once with HSE06 and twice with dielectric-dependent PBE0, 6 runs (105 atoms): 601 to 1,326 s each on 16 vCPUs (Intel Xeon).", "melt and quench of the insulator on the channel with PET-MAD, 10 runs (278 atoms): 1,133 to 2,535 s each on 16 vCPUs (AMD EPYC).", "r²SCAN relaxation of the stack in our DFT code, 10 runs (374 atoms): 211 to 961 s each on 16 vCPUs (Intel Xeon)."]}